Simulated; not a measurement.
{"formula": "La3Ni2Ga7", "space_group": "R-3m", "property": "orbital make-up of the electronic states", "method": {"name": "r²SCAN, with Löwdin's projections of the states", "program": "our DFT code", "known_error": "In our tests on 61 crystals, our DFT code and VASP agreed within 0.05 eV on a centre and 1 point on a share nine times in ten, but another choice of orbitals often changes a share by 10 to 60% of itself, and typically moves a centre by 0.1 eV, or by 0.3 for an early metal's d and 0.7 for a metal's p."}, "notes": ["Our DFT code projects the states on free atoms' orbitals, made orthogonal by Löwdin's method, and our own script averages over energy, so counts and shares are approximate.", "A shell's centre is the mean energy of the middle 80% of its filled states, over all its element's atoms, and its marks are the means around their 10% and 90% points. Its count includes its share of the bonds, so a formally empty shell has one too.", "Energies are from the Fermi level, and states are counted down to −12 eV, or −17 for La 5d, Ga 4s and Ga 4p. A shell may have gaps between its marks, so its centre is a mean and needn't be a level. Weight in a distant band can pull a mark far out, and the centre too.", "Densities of states are of both spins, and are converged to about 5%, except beside narrow peaks and in dips. Those at the Fermi level are averaged over about 0.1 eV, so beside a steep edge they take in its tail.", "The rest of the states lies in shells that aren't named, such as most elements' outer s, or in no orbital, as between the atoms. Most metals' empty p shells aren't projected on, so their neighbours' counts and shares take in part of that weight.", "The d shell of La is wide enough to take in part of the neighbours' states, so its weight in the filled states and at the Fermi level can be too high.", "The f shell of La is empty in the free atom, so its count is mixed in from other states, and its weight in the filled states and at the Fermi level depends much on the projection."], "structure": {"cell": {"a": 5.518, "c": 25.997}, "sites": [["La", "3a", 0, 0, 0], ["La", "6c", 0, 0, 0.1458], ["Ni", "6c", 0, 0, 0.3376], ["Ga", "3b", 0, 0, 0.5], ["Ga", "18h", 0.1617, 0.8383, 0.2594]], "relaxed_in": "r²SCAN", "starting_structure": "a calculated one from the Alexandria database"}, "values": {"filled_shells": {"La 5d": {"electrons_per_atom": 2.3, "centre_eV": -2.24, "lower_mark_eV": -6.8, "upper_mark_eV": -0.3}, "La 4f": {"electrons_per_atom": 0.2, "centre_eV": -1.38, "lower_mark_eV": -4.4, "upper_mark_eV": -0.2}, "Ni 3d": {"electrons_per_atom": 8.9, "centre_eV": -1.69, "lower_mark_eV": -2.9, "upper_mark_eV": -0.7}, "Ga 4s": {"electrons_per_atom": 1.1, "centre_eV": -6.35, "lower_mark_eV": -9.2, "upper_mark_eV": -2.7}, "Ga 4p": {"electrons_per_atom": 2.1, "centre_eV": -3.08, "lower_mark_eV": -7.9, "upper_mark_eV": -0.6}}, "states_at_the_fermi_level_per_eV_per_atom": 0.45, "mean_states_per_eV_per_atom_in_ranges_from_the_fermi_level": {"−1.5 to 0 eV": 0.85, "−0.3 to 0 eV": 0.57, "0 to 0.3 eV": 0.42, "0 to 1.5 eV": 0.46}, "shares_at_the_fermi_level_percent": {"La 5d": 35, "Ga 4p": 34, "Ni 3d": 17, "Ga 4s": 5, "La 4f": 4, "the rest": 4}, "states_at_the_fermi_level_per_eV_per_atom_of_its_element": {"La 5d": 0.63, "La 4f": 0.081, "Ni 3d": 0.47, "Ga 4s": 0.036, "Ga 4p": 0.27}}, "ground_state": {"method": "r²SCAN", "program": "our DFT code", "energy_above_hull_meV_per_atom": 113, "magnetic_order": "none"}, "notes_on_the_results": {"notes": ["Within 1.5 eV of the Fermi level the density of states, per eV and atom and averaged over about 0.1 eV, is highest (1.43) at −1.00 eV. It stays above half of that from −1.33 to −0.58 eV. Within 1.5 eV of the Fermi level it is lowest (0.25) at +0.65 eV."]}, "run_times": {"this_property": ["Our DFT code, r²SCAN single point with density of states (12 atoms, 8×8×8 k-mesh, 14×14×14 k-mesh for the density of states): 92 s on 16 vCPUs (Intel Xeon)."]}}